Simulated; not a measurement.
{"material": "amorphous Y₂O₃ on Ge", "family": "amorphous insulators on silicon, germanium and other cubic channels", "design": {"channel": "Ge", "host": "Y", "guest": null, "share": 0.3, "nitrogen": 0}, "what": "one periodic stack of amorphous Y₂O₃ and Ge(001), with two interfaces", "formula": "Y48Ge88O88", "method": "A stack is periodic, with two abrupt interfaces on Ge(001), and has no native oxide, interlayer, hydrogen or fixed charge. The insulator has just enough extra anions to take the electrons of the faces' cut bonds. The insulator was melted and quenched between the faces by the learned potential PET-MAD, with every mass set to 25 u, under restraints that keep the channel whole, its back bonds free of anions, the anions apart and the film unpolarised. Then r²SCAN relaxed it for up to about eight steps at one k-point, with the channel's inner planes held, and lined up the two sides by the potentials at their atoms. The insulator's edges are medians over 6 cells of the glass alone, which PET-MAD quenched and r²SCAN relaxed. They are from PBE0 with 1/ε∞ of exact exchange, in one snapshot of PET-MAD's zero-point and 300 K vibrations. The channel's edges are HSE06's at r²SCAN's lattice, with the valence edge raised as spin–orbit coupling raises r²SCAN's. The code is our DFT code, but for the channel's lattice and spin–orbit shift and the glass's ε∞, which are VASP's.", "check_against_measurements": {"summary": "This method failed its check, against internal photoemission from one group on 12 channels and photoemission from seven groups on silicon. Between channels, a change in the insulator's conduction edge over the channel's valence edge was 0.68 eV off (root mean square), where 0.5 was allowed and predicting no change gives 0.70. A change of insulator was 0.69 eV off for electrons, against 0.64, and 0.87 for holes, against 0.92. Without silica, both were about twice as far off as predicting no change. Against internal photoemission, the conduction edges of insulators other than silica lay 0.5 eV too low on silicon, on average, and 0.5 eV too high on germanium. Barriers for holes were 0.7 eV too high on average, and Al₂O₃'s and HfO₂'s on silicon 0.9 to 2.3 eV too high. Nine of the alloy channels weren't compared, SiGe among them. The channel's gap, which the barrier for electrons subtracts, is unchecked, as are the density, the permittivity and the bonds.", "properties": {}}, "caveats": ["The potential feels no long-range field, and it sets where the ions near the interface end up, and so the interface's dipole. Melting eight pairs again in r²SCAN moved their mean barriers by up to 0.7 eV, and the standard errors leave that out.", "A stack has a gap if r²SCAN gives it over 0.3 eV at its one k-point. The others are averaged in, and the mean is unsound if they are the majority.", "By our own rule, a cell is partly crystallised if its cations' strongest Bragg peak is over half a perfect crystal's. Glassy ones have 0.15 to 0.4 of it, and some lie between.", "The hybrid's gaps of these glasses can miss those of real films by about 2 eV either way. Silica's is 9.9 eV against a measured 8.9 (Afanas'ev and Stesmans, 2000)."], "this_stack": {"electron_barrier_ev": 2.477, "hole_barrier_ev": 2.369, "r2scan_gap_at_one_k_point_ev": 0.933}, "mean_of_all_stacks": {"electron_barrier_ev": 2.409, "hole_barrier_ev": 2.436, "percent_with_a_gap": 90.0}, "partly_crystallised": false, "strongest_bragg_peak_of_the_cations": 0.353, "mean_atom_of_the_channel_faces": {"bonds_to_insulator_anions": 2.0, "bonds_to_insulator_cations": 0.0, "bonds_along_the_face": 0.0, "share_with_under_four_bonds": 0.0}, "largest_force_left_ev_angstrom": 0.124, "quench_ps": 13.8, "structure_from_learned_potential": {"lattice_angstrom": [[11.361, 0.0, 0.0], [0.0, 11.361, 0.0], [0.0, 0.0, 32.936]], "sites_fractional": [["Ge", 0.0188, 0.03, 0.4341], ["Ge", 0.2402, 0.2481, 0.4299], ["Ge", 0.0144, 0.521, 0.4271], ["Ge", 0.2284, 0.7313, 0.4302], ["Ge", 0.5184, 0.0201, 0.429], ["Ge", 0.7315, 0.2459, 0.4389], ["Ge", 0.5236, 0.5311, 0.4361], ["Ge", 0.7406, 0.7512, 0.4301], ["Ge", 0.128, 0.3822, 0.3864], ["Ge", 0.377, 0.1317, 0.3882], ["Ge", 0.1219, 0.881, 0.3904], ["Ge", 0.3786, 0.627, 0.3899], ["Ge", 0.6278, 0.3843, 0.3925], ["Ge", 0.8728, 0.1372, 0.3925], ["Ge", 0.6271, 0.8819, 0.3864], ["Ge", 0.8764, 0.635, 0.3871], ["Ge", 0.9998, 0.2531, 0.3462], ["Ge", 0.2519, 0.0014, 0.3464], ["Ge", 0.0021, 0.7571, 0.345], ["Ge", 0.2562, 0.5034, 0.345], ["Ge", 0.5046, 0.2575, 0.3467], ["Ge", 0.7566, 0.0069, 0.3461], ["Ge", 0.5, 0.7527, 0.3456], ["Ge", 0.7521, 0.5021, 0.3464], ["Ge", 0.125, 0.125, 0.3018], ["Ge", 0.375, 0.375, 0.3018], ["Ge", 0.125, 0.625, 0.3018], ["Ge", 0.375, 0.875, 0.3018], ["Ge", 0.625, 0.125, 0.3018], ["Ge", 0.875, 0.375, 0.3018], ["Ge", 0.625, 0.625, 0.3018], ["Ge", 0.875, 0.875, 0.3018], ["Ge", 0.0, 0.0, 0.2587], ["Ge", 0.25, 0.25, 0.2587], ["Ge", 0.0, 0.5, 0.2587], ["Ge", 0.25, 0.75, 0.2587], ["Ge", 0.5, 0.0, 0.2587], ["Ge", 0.75, 0.25, 0.2587], ["Ge", 0.5, 0.5, 0.2587], ["Ge", 0.75, 0.75, 0.2587], ["Ge", 0.125, 0.375, 0.2156], ["Ge", 0.375, 0.125, 0.2156], ["Ge", 0.125, 0.875, 0.2156], ["Ge", 0.375, 0.625, 0.2156], ["Ge", 0.625, 0.375, 0.2156], ["Ge", 0.875, 0.125, 0.2156], ["Ge", 0.625, 0.875, 0.2156], ["Ge", 0.875, 0.625, 0.2156], ["Ge", 0.0, 0.25, 0.1725], ["Ge", 0.25, 0.0, 0.1725], ["Ge", 0.0, 0.75, 0.1725], ["Ge", 0.25, 0.5, 0.1725], ["Ge", 0.5, 0.25, 0.1725], ["Ge", 0.75, 0.0, 0.1725], ["Ge", 0.5, 0.75, 0.1725], ["Ge", 0.75, 0.5, 0.1725], ["Ge", 0.125, 0.125, 0.1293], ["Ge", 0.375, 0.375, 0.1293], ["Ge", 0.125, 0.625, 0.1293], ["Ge", 0.375, 0.875, 0.1293], ["Ge", 0.625, 0.125, 0.1293], ["Ge", 0.875, 0.375, 0.1293], ["Ge", 0.625, 0.625, 0.1293], ["Ge", 0.875, 0.875, 0.1293], ["Ge", 0.9972, 0.9998, 0.0858], ["Ge", 0.2568, 0.2451, 0.0857], ["Ge", 0.9958, 0.4977, 0.0857], ["Ge", 0.2504, 0.7534, 0.0844], ["Ge", 0.506, 0.9901, 0.0844], ["Ge", 0.7528, 0.253, 0.0867], ["Ge", 0.492, 0.5062, 0.0843], ["Ge", 0.7513, 0.7506, 0.0842], ["Ge", 0.1289, 0.374, 0.0453], ["Ge", 0.375, 0.1077, 0.0428], ["Ge", 0.1161, 0.8713, 0.0428], ["Ge", 0.3752, 0.6391, 0.0363], ["Ge", 0.6188, 0.3725, 0.0465], ["Ge", 0.8832, 0.1349, 0.0427], ["Ge", 0.6382, 0.8776, 0.0362], ["Ge", 0.8642, 0.6149, 0.0415], ["Ge", 0.039, 0.2315, 0.9984], ["Ge", 0.2313, 0.0023, 0.9987], ["Ge", 0.0015, 0.729, 0.0012], ["Ge", 0.2119, 0.5254, 0.0009], ["Ge", 0.5098, 0.2323, 0.0053], ["Ge", 0.7354, 0.0488, 0.9974], ["Ge", 0.5374, 0.7349, 0.9891], ["Ge", 0.7245, 0.4954, 0.998], ["Y", 0.4412, 0.4843, 0.9391], ["Y", 0.1487, 0.7063, 0.6792], ["O", 0.9074, 0.0375, 0.7108], ["O", 0.2541, 0.7641, 0.5606], ["O", 0.2305, 0.4567, 0.638], ["O", 0.6301, 0.6476, 0.4502], ["Y", 0.3459, 0.0773, 0.6872], ["Y", 0.8777, 0.9117, 0.5289], ["O", 0.0897, 0.6085, 0.9792], ["O", 0.1545, 0.1627, 0.7031], ["O", 0.4294, 0.2102, 0.8143], ["O", 0.2425, 0.0137, 0.5432], ["O", 0.5003, 0.7492, 0.5537], ["O", 0.481, 0.4934, 0.4845], ["Y", 0.2304, 0.629, 0.858], ["O", 0.2505, 0.4603, 0.9534], ["Y", 0.3574, 0.1239, 0.5866], ["Y", 0.5, 0.7838, 0.8751], ["O", 0.0498, 0.6365, 0.8841], ["O", 0.9274, 0.8022, 0.9638], ["O", 0.5572, 0.9808, 0.8439], ["Y", 0.2792, 0.5377, 0.7525], ["Y", 0.8663, 0.4119, 0.5246], ["O", 0.1242, 0.6963, 0.8039], ["O", 0.3746, 0.1118, 0.9115], ["O", 0.0813, 0.0301, 0.7922], ["O", 0.8241, 0.8032, 0.7863], ["O", 0.8157, 0.0623, 0.952], ["O", 0.3843, 0.2171, 0.6439], ["O", 0.7769, 0.8087, 0.4786], ["O", 0.7788, 0.3384, 0.5873], ["O", 0.8151, 0.8204, 0.8681], ["O", 0.5483, 0.6971, 0.6362], ["O", 0.6335, 0.439, 0.7881], ["Y", 0.5115, 0.1765, 0.8729], ["O", 0.744, 0.8405, 0.6732], ["Y", 0.0045, 0.16, 0.749], ["O", 0.5032, 0.9567, 0.664], ["O", 0.1804, 0.4274, 0.876], ["O", 0.7429, 0.5541, 0.5445], ["Y", 0.9031, 0.6717, 0.5912], ["O", 0.29, 0.7195, 0.7322], ["Y", 0.374, 0.8786, 0.5245], ["O", 0.8094, 0.5515, 0.634], ["Y", 0.8259, 0.3345, 0.6638], ["O", 0.1543, 0.3819, 0.7714], ["O", 0.2704, 0.2867, 0.4799], ["Y", 0.1203, 0.3957, 0.5855], ["Y", 0.6006, 0.8679, 0.6097], ["O", 0.5885, 0.6634, 0.8331], ["O", 0.3147, 0.8198, 0.8595], ["O", 0.1351, 0.1354, 0.4453], ["O", 0.5015, 0.1614, 0.7237], ["O", 0.7551, 0.7964, 0.5685], ["Y", 0.9433, 0.7071, 0.8352], ["O", 0.9955, 0.272, 0.5425], ["O", 0.4329, 0.3097, 0.9682], ["Y", 0.4417, 0.7874, 0.6961], ["Y", 0.2572, 0.3231, 0.8252], ["Y", 0.8037, 0.2516, 0.921], ["O", 0.6667, 0.3006, 0.8737], ["O", 0.3538, 0.9537, 0.7433], ["Y", 0.5107, 0.485, 0.8413], ["O", 0.3418, 0.5059, 0.8141], ["O", 0.6121, 0.4261, 0.6664], ["Y", 0.6591, 0.4763, 0.5987], ["Y", 0.6994, 0.6391, 0.7792], ["O", 0.0108, 0.7832, 0.5447], ["Y", 0.8786, 0.8443, 0.7235], ["Y", 0.0317, 0.0922, 0.6534], ["Y", 0.6976, 0.0725, 0.699], ["O", 0.2509, 0.5202, 0.55], ["O", 0.6726, 0.006, 0.7622], ["Y", 0.1884, 0.8609, 0.7699], ["O", 0.1184, 0.5433, 0.712], ["Y", 0.3798, 0.3855, 0.5291], ["O", 0.8669, 0.5413, 0.8098], ["Y", 0.3745, 0.6478, 0.594], ["Y", 0.8614, 0.1678, 0.5802], ["Y", 0.5924, 0.1086, 0.5197], ["Y", 0.4884, 0.0513, 0.7783], ["Y", 0.5673, 0.3438, 0.7306], ["O", 0.8193, 0.1463, 0.6445], ["O", 0.4951, 0.9904, 0.5666], ["O", 0.9424, 0.4603, 0.4675], ["O", 0.0301, 0.2834, 0.6361], ["Y", 0.699, 0.649, 0.6783], ["O", 0.6222, 0.1293, 0.4479], ["O", 0.2582, 0.9175, 0.9566], ["O", 0.1202, 0.6232, 0.4501], ["O", 0.9889, 0.0136, 0.4859], ["Y", 0.9762, 0.4983, 0.7526], ["O", 0.7527, 0.0509, 0.5458], ["Y", 0.1463, 0.3552, 0.6889], ["O", 0.4198, 0.6037, 0.8892], ["O", 0.8395, 0.6245, 0.7263], ["Y", 0.2642, 0.2636, 0.9236], ["O", 0.8334, 0.0773, 0.8685], ["O", 0.0331, 0.7603, 0.6298], ["O", 0.7476, 0.2779, 0.4903], ["O", 0.0684, 0.8326, 0.7211], ["O", 0.4182, 0.356, 0.8872], ["O", 0.3103, 0.7441, 0.6475], ["O", 0.7812, 0.4168, 0.9573], ["O", 0.5993, 0.5837, 0.9762], ["Y", 0.8974, 0.9226, 0.9142], ["O", 0.1874, 0.1823, 0.8678], ["Y", 0.1338, 0.1572, 0.5177], ["Y", 0.1353, 0.8881, 0.5907], ["O", 0.9168, 0.2378, 0.8], ["Y", 0.6535, 0.6979, 0.5201], ["O", 0.9133, 0.3487, 0.8795], ["O", 0.2726, 0.7729, 0.4784], ["O", 0.7278, 0.2556, 0.7138], ["O", 0.961, 0.347, 0.7135], ["O", 0.9935, 0.0239, 0.5844], ["Y", 0.7984, 0.3599, 0.8266], ["Y", 0.7436, 0.9535, 0.8246], ["Y", 0.4143, 0.3981, 0.6484], ["O", 0.0589, 0.9667, 0.8855], ["O", 0.3787, 0.4166, 0.7144], ["O", 0.5243, 0.7931, 0.9411], ["O", 0.6271, 0.1555, 0.9787], ["O", 0.0021, 0.5331, 0.5575], ["O", 0.485, 0.9728, 0.4785], ["O", 0.0083, 0.2913, 0.9505], ["O", 0.2408, 0.2634, 0.5614], ["Y", 0.2465, 0.9738, 0.894], ["O", 0.4824, 0.2326, 0.5474], ["O", 0.4677, 0.472, 0.5879], ["Y", 0.0322, 0.4669, 0.9131], ["Y", 0.139, 0.652, 0.5223], ["Y", 0.0134, 0.124, 0.8474], ["O", 0.2143, 0.02, 0.6347], ["O", 0.5758, 0.6766, 0.7294], ["O", 0.1602, 0.138, 0.9788]]}, "structure_after_r2scan": {"lattice_angstrom": [[11.361, 0.0, 0.0], [0.0, 11.361, 0.0], [0.0, 0.0, 32.936]], "sites_fractional": [["Ge", 0.0207, 0.0192, 0.4323], ["Ge", 0.2399, 0.2376, 0.4291], ["Ge", 0.0216, 0.5209, 0.4292], ["Ge", 0.2384, 0.7328, 0.4268], ["Ge", 0.5221, 0.0163, 0.4293], ["Ge", 0.7331, 0.2368, 0.4342], ["Ge", 0.5224, 0.5203, 0.4347], ["Ge", 0.738, 0.7408, 0.4293], ["Ge", 0.1272, 0.3769, 0.3878], ["Ge", 0.379, 0.126, 0.3881], ["Ge", 0.1248, 0.8766, 0.3886], ["Ge", 0.3818, 0.6221, 0.3884], ["Ge", 0.6269, 0.3774, 0.3909], ["Ge", 0.8743, 0.1268, 0.3912], ["Ge", 0.6283, 0.8772, 0.3866], ["Ge", 0.8771, 0.6264, 0.3882], ["Ge", 0.9989, 0.2503, 0.3458], ["Ge", 0.2515, 0.0003, 0.3452], ["Ge", 0.0, 0.7529, 0.3448], ["Ge", 0.2535, 0.5003, 0.3448], ["Ge", 0.5024, 0.2542, 0.3455], ["Ge", 0.7549, 0.0029, 0.3449], ["Ge", 0.5004, 0.7507, 0.3447], ["Ge", 0.7506, 0.4993, 0.3456], ["Ge", 0.125, 0.125, 0.3018], ["Ge", 0.375, 0.375, 0.3018], ["Ge", 0.125, 0.625, 0.3018], ["Ge", 0.375, 0.875, 0.3018], ["Ge", 0.625, 0.125, 0.3018], ["Ge", 0.875, 0.375, 0.3018], ["Ge", 0.625, 0.625, 0.3018], ["Ge", 0.875, 0.875, 0.3018], ["Ge", 0.0, 0.0, 0.2587], ["Ge", 0.25, 0.25, 0.2587], ["Ge", 0.0, 0.5, 0.2587], ["Ge", 0.25, 0.75, 0.2587], ["Ge", 0.5, 0.0, 0.2587], ["Ge", 0.75, 0.25, 0.2587], ["Ge", 0.5, 0.5, 0.2587], ["Ge", 0.75, 0.75, 0.2587], ["Ge", 0.125, 0.375, 0.2156], ["Ge", 0.375, 0.125, 0.2156], ["Ge", 0.125, 0.875, 0.2156], ["Ge", 0.375, 0.625, 0.2156], ["Ge", 0.625, 0.375, 0.2156], ["Ge", 0.875, 0.125, 0.2156], ["Ge", 0.625, 0.875, 0.2156], ["Ge", 0.875, 0.625, 0.2156], ["Ge", 0.0, 0.25, 0.1725], ["Ge", 0.25, 0.0, 0.1725], ["Ge", 0.0, 0.75, 0.1725], ["Ge", 0.25, 0.5, 0.1725], ["Ge", 0.5, 0.25, 0.1725], ["Ge", 0.75, 0.0, 0.1725], ["Ge", 0.5, 0.75, 0.1725], ["Ge", 0.75, 0.5, 0.1725], ["Ge", 0.125, 0.125, 0.1293], ["Ge", 0.375, 0.375, 0.1293], ["Ge", 0.125, 0.625, 0.1293], ["Ge", 0.375, 0.875, 0.1293], ["Ge", 0.625, 0.125, 0.1293], ["Ge", 0.875, 0.375, 0.1293], ["Ge", 0.625, 0.625, 0.1293], ["Ge", 0.875, 0.875, 0.1293], ["Ge", 0.9967, 0.9982, 0.0867], ["Ge", 0.2565, 0.2457, 0.0865], ["Ge", 0.996, 0.4974, 0.0857], ["Ge", 0.2484, 0.7548, 0.085], ["Ge", 0.5046, 0.991, 0.0849], ["Ge", 0.753, 0.2515, 0.0874], ["Ge", 0.4902, 0.508, 0.0855], ["Ge", 0.7514, 0.7496, 0.0836], ["Ge", 0.1319, 0.3756, 0.0458], ["Ge", 0.3708, 0.1075, 0.0435], ["Ge", 0.1132, 0.8707, 0.0428], ["Ge", 0.371, 0.6391, 0.0373], ["Ge", 0.6155, 0.3714, 0.0488], ["Ge", 0.881, 0.1299, 0.0435], ["Ge", 0.6352, 0.8786, 0.0361], ["Ge", 0.8648, 0.6122, 0.04], ["Ge", 0.0311, 0.2365, 0.0023], ["Ge", 0.2205, 0.0104, 0.9997], ["Ge", 0.0057, 0.7238, 0.0004], ["Ge", 0.2203, 0.5202, 0.9995], ["Ge", 0.5111, 0.2278, 0.0076], ["Ge", 0.7388, 0.0444, 0.9959], ["Ge", 0.5226, 0.7419, 0.991], ["Ge", 0.7081, 0.4966, 0.9987], ["Y", 0.4709, 0.4659, 0.9395], ["Y", 0.1557, 0.6727, 0.6765], ["O", 0.9101, 0.0061, 0.7083], ["O", 0.2569, 0.737, 0.5568], ["O", 0.2361, 0.4344, 0.6381], ["O", 0.6286, 0.6363, 0.4493], ["Y", 0.3501, 0.0493, 0.686], ["Y", 0.8848, 0.8914, 0.5278], ["O", 0.0976, 0.6047, 0.9794], ["O", 0.1559, 0.1329, 0.7025], ["O", 0.4362, 0.1827, 0.8123], ["O", 0.2494, 0.9906, 0.5432], ["O", 0.5062, 0.7258, 0.5531], ["O", 0.4807, 0.4747, 0.4824], ["Y", 0.2448, 0.607, 0.8576], ["O", 0.2645, 0.4569, 0.9526], ["Y", 0.3624, 0.1002, 0.5863], ["Y", 0.5091, 0.7623, 0.8744], ["O", 0.0655, 0.6106, 0.8825], ["O", 0.9325, 0.7941, 0.9622], ["O", 0.5635, 0.9529, 0.8415], ["Y", 0.2868, 0.5111, 0.7517], ["Y", 0.8784, 0.3966, 0.5248], ["O", 0.1392, 0.6721, 0.8036], ["O", 0.3897, 0.0924, 0.9093], ["O", 0.0847, 0.9998, 0.7879], ["O", 0.8367, 0.7711, 0.7834], ["O", 0.8085, 0.054, 0.9481], ["O", 0.3822, 0.1946, 0.6443], ["O", 0.778, 0.7937, 0.478], ["O", 0.7862, 0.3146, 0.5838], ["O", 0.825, 0.7894, 0.8671], ["O", 0.55, 0.6692, 0.6359], ["O", 0.6443, 0.4123, 0.7879], ["Y", 0.5256, 0.1464, 0.8693], ["O", 0.7507, 0.8034, 0.6686], ["Y", 0.0031, 0.1337, 0.7465], ["O", 0.51, 0.9301, 0.6634], ["O", 0.1934, 0.3927, 0.877], ["O", 0.749, 0.5345, 0.5443], ["Y", 0.9049, 0.6518, 0.5919], ["O", 0.2954, 0.6911, 0.7293], ["Y", 0.3795, 0.8565, 0.5234], ["O", 0.8124, 0.5218, 0.6324], ["Y", 0.8315, 0.3093, 0.6624], ["O", 0.1653, 0.3543, 0.7695], ["O", 0.2748, 0.2667, 0.4796], ["Y", 0.1281, 0.3713, 0.5852], ["Y", 0.6067, 0.8385, 0.6096], ["O", 0.5959, 0.6425, 0.8308], ["O", 0.3239, 0.7951, 0.8619], ["O", 0.1324, 0.1276, 0.444], ["O", 0.5098, 0.1338, 0.7222], ["O", 0.7594, 0.7778, 0.5673], ["Y", 0.9551, 0.6809, 0.8339], ["O", 0.0054, 0.2522, 0.5411], ["O", 0.4303, 0.2981, 0.9698], ["Y", 0.4474, 0.7595, 0.694], ["Y", 0.264, 0.2945, 0.8229], ["Y", 0.792, 0.259, 0.9261], ["O", 0.6777, 0.2699, 0.8719], ["O", 0.3602, 0.9253, 0.7414], ["Y", 0.5202, 0.4618, 0.8402], ["O", 0.349, 0.4783, 0.8138], ["O", 0.6191, 0.3985, 0.6653], ["Y", 0.6638, 0.448, 0.596], ["Y", 0.7086, 0.6091, 0.7775], ["O", 0.0128, 0.7572, 0.544], ["Y", 0.8844, 0.8117, 0.7193], ["Y", 0.0382, 0.0618, 0.6518], ["Y", 0.7022, 0.0478, 0.697], ["O", 0.2532, 0.4943, 0.548], ["O", 0.6777, 0.975, 0.7596], ["Y", 0.1934, 0.8316, 0.7662], ["O", 0.1244, 0.5131, 0.7116], ["Y", 0.3849, 0.3625, 0.5281], ["O", 0.8774, 0.5165, 0.8083], ["Y", 0.3766, 0.6227, 0.5912], ["Y", 0.8735, 0.1469, 0.5791], ["Y", 0.5951, 0.0824, 0.5213], ["Y", 0.4949, 0.0223, 0.776], ["Y", 0.5754, 0.3168, 0.7302], ["O", 0.8229, 0.1228, 0.6429], ["O", 0.503, 0.9673, 0.5664], ["O", 0.9847, 0.4897, 0.479], ["O", 0.0364, 0.2541, 0.6344], ["Y", 0.7001, 0.6143, 0.6769], ["O", 0.624, 0.1263, 0.4497], ["O", 0.2528, 0.9261, 0.9582], ["O", 0.1317, 0.6265, 0.4452], ["O", 0.9965, 0.9925, 0.484], ["Y", 0.9825, 0.4663, 0.7517], ["O", 0.7656, 0.0377, 0.5419], ["Y", 0.1529, 0.3254, 0.6877], ["O", 0.4366, 0.5797, 0.889], ["O", 0.8427, 0.5899, 0.7242], ["Y", 0.2878, 0.25, 0.9206], ["O", 0.845, 0.0373, 0.8593], ["O", 0.0377, 0.738, 0.6295], ["O", 0.7756, 0.2885, 0.481], ["O", 0.0731, 0.7987, 0.7183], ["O", 0.4388, 0.3336, 0.887], ["O", 0.3138, 0.7196, 0.6446], ["O", 0.7004, 0.4152, 0.9528], ["O", 0.5882, 0.5941, 0.9825], ["Y", 0.8979, 0.9077, 0.9108], ["O", 0.1976, 0.1522, 0.8666], ["Y", 0.1417, 0.1345, 0.5166], ["Y", 0.1424, 0.8599, 0.5889], ["O", 0.94, 0.2233, 0.8006], ["Y", 0.6599, 0.6783, 0.5194], ["O", 0.9076, 0.3498, 0.8841], ["O", 0.2853, 0.7704, 0.4746], ["O", 0.7366, 0.2289, 0.7137], ["O", 0.9679, 0.3168, 0.712], ["O", 0.0003, 0.9976, 0.5828], ["Y", 0.8114, 0.3359, 0.8276], ["Y", 0.7499, 0.915, 0.8207], ["Y", 0.4202, 0.3748, 0.6478], ["O", 0.0671, 0.9394, 0.8846], ["O", 0.39, 0.3924, 0.714], ["O", 0.5153, 0.7886, 0.9413], ["O", 0.6324, 0.1565, 0.9813], ["O", 0.0086, 0.5116, 0.5621], ["O", 0.4881, 0.9618, 0.4779], ["O", 0.9694, 0.3084, 0.9604], ["O", 0.2483, 0.2386, 0.5608], ["Y", 0.2553, 0.9556, 0.8939], ["O", 0.4891, 0.2109, 0.5479], ["O", 0.4712, 0.4473, 0.5869], ["Y", 0.0493, 0.4485, 0.9134], ["Y", 0.1323, 0.6207, 0.5199], ["Y", 0.026, 0.0874, 0.8432], ["O", 0.2202, 0.9933, 0.6339], ["O", 0.5811, 0.6492, 0.7284], ["O", 0.1472, 0.1452, 0.9789]]}, "definitions": "The barrier for holes is the channel's valence edge less the insulator's, and that for electrons is the insulator's conduction edge less the channel's. By our own rule, the glass's valence edge passes over one filled level for every 20 anions, which in oxides usually puts it 0.2 to 0.7 eV under the highest, and with nitrogen can put it further. Its conduction edge passes over up to as many empty levels that are spread over fewer than ten atoms.", "run_times": ["r²SCAN and HSE06 on the channel's crystal in our DFT code (8 atoms): 44 s on 16 vCPUs (Intel Xeon).", "melt, quench and vibrations of the glass with PET-MAD, 6 runs (100 atoms): 794 to 1,457 s each on 4 vCPUs (AMD EPYC, Intel Xeon).", "r²SCAN relaxation of the glass in our DFT code, 6 runs (100 atoms): 71 to 793 s each on 16 vCPUs (AMD EPYC, Intel Xeon).", "levels of the glass in our DFT code, once with HSE06 and twice with dielectric-dependent PBE0, 6 runs (100 atoms): 268 to 374 s each on 16 vCPUs (AMD EPYC, Intel Xeon).", "melt and quench of the insulator on the channel with PET-MAD, 10 runs (224 atoms): 803 to 1,233 s each on 16 vCPUs (AMD EPYC, Intel Xeon).", "r²SCAN relaxation of the stack in our DFT code, 10 runs (224 atoms): 229 to 606 s each on 16 vCPUs (AMD EPYC, Intel Xeon)."]}